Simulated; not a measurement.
{"formula": "KOs2O6", "space_group": "P-1", "property": "orbital make-up of the electronic states", "method": {"name": "r²SCAN, with Löwdin's projections of the states", "program": "our DFT code", "known_error": "In our tests on 61 crystals, our DFT code and VASP agreed within 0.05 eV on a centre and 1 point on a share nine times in ten, but another choice of orbitals often changes a share by 10 to 60% of itself, and typically moves a centre by 0.1 eV, or by 0.3 for an early metal's d and 0.7 for a metal's p."}, "notes": ["Our DFT code projects the states on free atoms' orbitals, made orthogonal by Löwdin's method, and our own script averages over energy, so counts and shares are approximate.", "A shell's centre is the mean energy of the middle 80% of its filled states, over all its element's atoms, and its marks are the means around their 10% and 90% points. Its count includes its share of the bonds, so a formally empty shell has one too.", "What a shell has below the lowest energy that is counted, as in the 2s bands of N, O and F, is left out, so its count can be short.", "Energies are from the Fermi level, and states are counted down to −12 eV, or −17 for K 3p. A shell may have gaps between its marks, so its centre is a mean and needn't be a level. Weight in a distant band can pull a mark far out, and the centre too.", "Densities of states are of both spins, and are converged to about 5%, except beside narrow peaks and in dips. Those at the Fermi level are averaged over about 0.1 eV, so beside a steep edge they take in its tail.", "The empty d shell of K isn't projected on, though those of Ca, Sr and Ba are. So the other atoms' figures take in part of that weight, and can read up to about a fifth higher than they would beside one of those three.", "The rest of the states lies in shells that aren't named, such as most elements' outer s, or in no orbital, as between the atoms. Most metals' empty p shells aren't projected on, so their neighbours' counts and shares take in part of that weight.", "These states are calculated without spin–orbit coupling, which would split Os 5d.", "The remaining notes are on the crystal's structure and ground state.", "Without a U, r²SCAN can turn an insulating oxide or halide with moments into a metal.", "The magnetic orders were compared without spin–orbit coupling, which is strong on Os, and can change which is lowest.", "r²SCAN can give a metal moments that are too large, or that the real one lacks, and can choose the wrong order."], "values": {"filled_shells": {"K 3p": {"electrons_per_atom": 6.0, "centre_eV": -12.86, "lower_mark_eV": -13.1, "upper_mark_eV": -12.8}, "Os 5d": {"electrons_per_atom": 5.3, "centre_eV": -5.19, "lower_mark_eV": -8.4, "upper_mark_eV": -0.6}, "O 2p": {"electrons_per_atom": 4.8, "centre_eV": -4.62, "lower_mark_eV": -7.9, "upper_mark_eV": -2.0}}, "states_at_the_fermi_level_per_eV_per_atom": 0.28, "mean_states_per_eV_per_atom_in_ranges_from_the_fermi_level": {"−1.5 to 0 eV": 0.3, "−0.3 to 0 eV": 0.32, "0 to 0.3 eV": 0.32, "0 to 1.5 eV": 0.44}, "shares_at_the_fermi_level_percent": {"Os 5d": 53, "O 2p": 45, "the rest": 3}, "states_at_the_fermi_level_per_eV_per_atom_of_its_element": {"Os 5d": 0.66, "O 2p": 0.19}}, "structure": {"cell": {"a": 5.605, "b": 6.441, "c": 7.255, "alpha": 65.43, "beta": 70.27, "gamma": 75.56}, "sites": [["K", "2i", 0.1908, 0.2013, 0.3905], ["Os", "2i", 0.1846, 0.8586, 0.952], ["Os", "2i", 0.3669, 0.4127, 0.7368], ["O", "2i", 0.0141, 0.3898, 0.8741], ["O", "2i", 0.0996, 0.9796, 0.1749], ["O", "2i", 0.3034, 0.7181, 0.7377], ["O", "2i", 0.3006, 0.5424, 0.4629], ["O", "2i", 0.379, 0.1087, 0.7582], ["O", "2i", 0.4865, 0.6885, 0.0398]], "relaxed_in": "r²SCAN", "starting_structure": "a calculated one from the Materials Project"}, "ground_state": {"method": "r²SCAN", "program": "our DFT code", "energy_above_hull_meV_per_atom": 0, "magnetic_order": "antiferromagnetic"}, "notes_on_the_results": {"notes": ["Within 1.5 eV of the Fermi level the density of states, per eV and atom and averaged over about 0.1 eV, is highest (0.64) at +0.80 eV. It stays above half of that from +0.43 to +1.48 eV. Within 1.5 eV of the Fermi level it is lowest (0.061) at −1.35 eV.", "The remaining notes are on the crystal's structure and ground state.", "Spin–orbit coupling takes the ground state's largest spin moment from 0.39 to 0.19 μB."]}, "run_times": {"this_property": ["Our DFT code, r²SCAN single point with density of states (36 atoms, 126 k-points, 792-point k-mesh for the density of states, spin-polarised): 7.5 min on 16 vCPUs (AMD EPYC)."]}}